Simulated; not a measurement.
{"formula": "Bi2Sn2S5", "space_group": "P-3m1", "property": "dielectric response", "method": {"name": "r²SCAN perturbation theory for the field, and r²SCAN+rVV10 finite displacements for the vibrations, at 0 K", "program": "dft", "known_error": "In our tests of r²SCAN on salts of Pb or Bi, without spin–orbit coupling, the static permittivity was typically 17% from the measured one and up to 68% (12 crystals), and the electronic permittivity was typically 26% too low where it was over 10 (6 crystals)."}, "notes": ["The indices and the reflectance, at normal incidence, hold well below the gap and above the vibrations, and the polarisability is by Clausius and Mossotti's relation. A single permittivity is a mean over directions, and the single index and the reflectance follow from the mean electronic permittivity. The principal indices are listed lowest first, and the birefringence is their spread.", "Tensors have x along a and y in the plane of a and b, and a Born tensor is that of the atom at its site's listed position, with a row for each direction of the field. An element's sites are numbered in the structure's order.", "The listed frequencies are harmonic, at Γ and transverse, with each degenerate set given once. Stability away from Γ wasn't calculated.", "The remaining notes are on the crystal's structure and ground state.", "The ground state's two gaps alone don't show whether spin–orbit coupling has inverted the bands.", "Without spin–orbit coupling, the gap in r²SCAN+rVV10 of a compound of Pb, Bi or Po can be far wider than the real one, as it is in PbTe and Bi₂Te₃.", "With spin–orbit coupling a gap in r²SCAN+rVV10 is usually too narrow, unless the bands are inverted, so it needn't be nearer the real one than the gap without."], "caution": "Some of these results are doubtful; see the notes after them.", "structure": {"cell": {"a": 4.047, "c": 16.063}, "sites": [["Bi", "2c", 0, 0, 0.3269], ["Sn", "2d", "1/3", "2/3", 0.1063], ["S", "1a", 0, 0, 0], ["S", "2d", "1/3", "2/3", 0.4142], ["S", "2d", "1/3", "2/3", 0.79]], "relaxed_in": "r²SCAN+rVV10", "starting_structure": "a calculated one, made by putting other elements into a structure from the Materials Project or the Crystallography Open Database and relaxing it with the learned potential PET-OMat"}, "values": {"static_permittivity": 217, "electronic_permittivity": 16.6, "ionic_permittivity": 200, "refractive_index": 4.07, "principal_refractive_indices": [3.419, 4.361, 4.361], "birefringence": 0.942, "reflectance_below_the_gap": 0.367, "electronic_polarisability_Å3_per_formula_unit": 45.6, "static_permittivity_tensor": [[316, 0, 0], [0, 316, 0], [0, 0, 18.9]], "electronic_permittivity_tensor": [[19.0, 0, 0], [0, 19.0, 0], [0, 0, 11.7]], "born_charges_e": [{"site": "Bi", "mean": 5.51, "tensor": [[6.77, 0, 0], [0, 6.77, 0], [0, 0, 2.99]]}, {"site": "Sn", "mean": 4.24, "tensor": [[5.06, 0, 0], [0, 5.06, 0], [0, 0, 2.62]]}, {"site": "S1", "mean": -4.09, "tensor": [[-4.83, 0, 0], [0, -4.83, 0], [0, 0, -2.6]]}, {"site": "S2", "mean": -3.48, "tensor": [[-4.58, 0, 0], [0, -4.58, 0], [0, 0, -1.29]]}, {"site": "S3", "mean": -4.23, "tensor": [[-4.83, 0, 0], [0, -4.83, 0], [0, 0, -3.02]]}], "infrared_active_frequencies_cm-1": [38, 62, 86, 176, 180, 212, 235, 253], "permittivity_that_each_adds": [70.0, 126, 0.01, 0.77, 2.35, 0.41, 0.02, 0.01], "other_optical_frequencies_cm-1": [26, 49, 59, 131, 141, 216, 245, 259], "highest_polar_longitudinal_frequency_cm-1": 254}, "ground_state": {"method": "r²SCAN+rVV10", "program": "dft", "energy_above_hull_meV_per_atom": 58, "magnetic_order": "none"}, "notes_on_the_results": {"notes": ["The least direct gap is only 0.64 eV in r²SCAN+rVV10, whose gaps are usually too narrow, and spin–orbit coupling is left out, so the electronic permittivity and the figures that follow from it may be far off.", "Of the 200 that the ions add to the mean permittivity, 126 comes from the vibration at 62 cm⁻¹ (kinetic energy 75% S and 25% Bi) and 70.0 from that at 38 cm⁻¹ (70% Sn, 19% Bi and 11% S). The polar vibrations' mean frequency, weighted by what each adds and taken over inverse squares, is 50 cm⁻¹.", "The lowest optical vibration's kinetic energy is 83% Bi, and the highest one's 87% S and 13% Bi.", "Spin–orbit coupling more than halves the gap in r²SCAN+rVV10, so these values, which leave it out, may be far off.", "The structure's symmetry forbids piezoelectricity."]}, "run_times": {"this_property": ["r²SCAN+rVV10 finite-difference Γ-point phonons with their ground state, 2 runs (9 atoms): 59 s (225 k-points) and 6.2 min (900 k-points) on 16 vCPUs (Intel Xeon).", "r²SCAN DFPT permittivity and Born charges with their ground state (9 atoms, 225 k-points, 1,152-point k-mesh for the density and further k-points of its own for the field's response): 2.9 min on 4 vCPUs (Intel Xeon 6975P-C).", "Together these used 2.1 vCPU-hours."]}}